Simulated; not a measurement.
{"formula": "KGaPaBr6", "space_group": "P-31c", "property": "orbital make-up of the electronic states", "method": {"name": "r²SCAN+rVV10, with Löwdin's projections of the states", "program": "our DFT code", "known_error": "In our tests on 61 crystals, our DFT code and VASP agreed within 0.05 eV on a centre and 1 point on a share nine times in ten, but another choice of orbitals often changes a share by 10 to 60% of itself, and typically moves a centre by 0.1 eV, or by 0.3 for an early metal's d and 0.7 for a metal's p."}, "notes": ["Our DFT code projects the states on free atoms' orbitals, made orthogonal by Löwdin's method, and our own script averages over energy, so counts and shares are approximate.", "A shell's centre is the mean energy of the middle 80% of its filled states, over all its element's atoms, and its marks are the means around their 10% and 90% points. Its count includes its share of the bonds, so a formally empty shell has one too.", "Energies are from the valence-band top, and states are counted down to −12 eV, or −17 for K 3p, Ga 4s, Ga 4p, Pa 6d and Br 4p. A shell may have gaps between its marks, so its centre is a mean and needn't be a level. Weight in a distant band can pull a mark far out, and the centre too.", "In reality the 5f states of Pa are much changed by spin–orbit coupling and by correlation, which are left out, so their figures are only a rough guide.", "The shares of the highest filled and the lowest empty state are means over any states that are degenerate with them. Those within 0.3 eV can differ, since a flatter band nearby can outweigh that state.", "The rest of the states lies in shells that aren't named, such as most elements' outer s, or in no orbital, as between the atoms. Most metals' empty p shells aren't projected on, so their neighbours' counts and shares take in part of that weight.", "The d shell of Pa is wide enough to take in part of the neighbours' states, so its weight in the filled states can be too high.", "These states are calculated without spin–orbit coupling, which would split Br 4p.", "The remaining notes are on the crystal's structure and ground state.", "Few compounds of Pa have been made, so a missing competing phase is likelier than usual.", "A partly filled 5f shell has several states in r²SCAN, and a calculation can end in one that is up to 0.1 eV per atom above the lowest, with another gap and another ranking of the magnetic orders.", "r²SCAN puts the filled 5f levels of protactinium too high and the empty ones too low, so the real gap may be much wider than r²SCAN's, as it was by 1.5 to 2 eV in our tests of three dioxides.", "With spin–orbit coupling a gap in r²SCAN+rVV10 is usually too narrow, so it needn't be nearer the real one than the gap without.", "r²SCAN+rVV10 can choose the wrong magnetic order, or give one to a crystal that really has none."], "caution": "The crystal's structure or ground state is in some doubt; see the notes after the results.", "structure": {"cell": {"a": 7.689, "c": 13.044}, "sites": [["K", "2b", 0, 0, 0], ["Ga", "2c", "1/3", "2/3", 0.25], ["Pa", "2d", "2/3", "1/3", 0.25], ["Br", "12i", 0.0257, 0.3743, 0.6278]], "relaxed_in": "r²SCAN+rVV10", "starting_structure": "a calculated one from the Alexandria database"}, "values": {"filled_shells": {"K 3p": {"electrons_per_atom": 6.0, "centre_eV": -14.06, "lower_mark_eV": -14.2, "upper_mark_eV": -14.0}, "Ga 4s": {"electrons_per_atom": 2.0, "centre_eV": -3.89, "lower_mark_eV": -5.9, "upper_mark_eV": -1.4}, "Ga 4p": {"electrons_per_atom": 0.9, "centre_eV": null, "lower_mark_eV": null, "upper_mark_eV": -3.2}, "Pa 6d": {"electrons_per_atom": 2.2, "centre_eV": null, "lower_mark_eV": null, "upper_mark_eV": -3.0}, "Pa 5f": {"electrons_per_atom": 1.8, "centre_eV": -1.26, "lower_mark_eV": -3.4, "upper_mark_eV": 0.0}, "Br 4p": {"electrons_per_atom": 5.3, "centre_eV": -3.43, "lower_mark_eV": -4.5, "upper_mark_eV": -2.6}}, "shares_within_0.3_eV_of_the_valence_band_top_percent": {"Pa 5f": 100}, "shares_within_0.3_eV_of_the_conduction_band_bottom_percent": {"Pa 5f": 86, "Br 4p": 11, "the rest": 3}, "shares_of_the_highest_filled_state_percent": {"Pa 5f": 100}, "shares_of_the_lowest_empty_state_percent": {"Pa 5f": 87, "Br 4p": 10, "the rest": 3}, "other_spins_edge_below_the_valence_band_top_eV": 1.41, "other_spins_edge_above_the_conduction_band_bottom_eV": 0.4, "top_and_bottom_have_opposite_spins": false}, "ground_state": {"method": "r²SCAN+rVV10", "program": "our DFT code", "energy_above_hull_meV_per_atom": 53, "magnetic_order": "ferromagnetic", "kind_of_order_is_decided_in_this_method": false}, "notes_on_the_results": {"notes": ["Part of Ga 4p lies far down, among the s bands, which pull its lower mark down to −15.5 eV, and can pull its centre too, which comes out at −5.41 eV, so neither is given as a value.", "Part of Pa 6d lies far down, among the s bands, which pull its lower mark down to −15.7 eV, and can pull its centre too, which comes out at −5.70 eV, so neither is given as a value.", "The highest energy at which K 3p holds most of the states is −14.03 eV, and the next band begins 8.15 eV above that.", "The remaining notes are on the crystal's structure and ground state.", "The ground state's moments on protactinium are the spins alone, without the orbital moments that spin–orbit coupling brings. The real moments on protactinium, and their order, may be quite different, or they may vanish.", "The magnetic order is undecided, since the lowest states are too close to rank with confidence. The spins lie 7.7 Å or more apart and hardly couple, so they would be paramagnetic at all but the lowest temperatures."]}, "run_times": {"this_property": ["Our DFT code, r²SCAN+rVV10 single point with density of states (18 atoms, 48 k-points, 405-point k-mesh for the density of states, spin-polarised): 83 s on 16 vCPUs (Intel Xeon)."]}}